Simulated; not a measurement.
{"formula": "YAcBi2O6", "space_group": "R3", "property": "relaxed structure and formation energy", "method": {"name": "r²SCAN", "program": "dft", "known_error": "On oxides and halides in our tests, it missed measured formation enthalpies by 0.07 eV per atom and volumes by 1% on average."}, "notes": ["A learned potential took the relaxation's first steps, and DFT finished it. No distortion of lower symmetry was looked for, except any that an order of spins or orbitals brings, so the crystal may be unstable against one.", "The values with spin–orbit coupling rest on a further run, with no atom moved. All the others leave it out. In our tests on four compounds of Pb, formation energies lay 0.12 eV per atom below measured enthalpies on average without the coupling, and 0.03 below with it.", "The hull is built from a list of measured and predicted phases of these elements, in the same method. Most of those were relaxed by a learned potential and then loosely by DFT, which in a few left the potential's cell as it was.", "In our tests the cohesive energies of 22 transition metals missed by 0.4 eV per atom on average, and a compound carries its elements' errors in proportion.", "Without spin–orbit coupling, which lowers free atoms of Tl, Pb, Bi and Po, the cohesive energy is too high.", "A label such as Bi1 counts that element's sites, in the structure's order.", "Our list of phases has no other structure of this formula, so none was compared.", "Actinium has no stable isotope, so this crystal is radioactive.", "With spin–orbit coupling a gap in r²SCAN is usually too narrow, so it needn't be nearer the real one than the gap without."], "values": {"formation_energy_eV_per_atom": -2.46, "energy_above_hull_meV_per_atom": 109, "cohesive_energy_eV_per_atom": 5.39, "band_gap_eV": 3.53, "gap_is_direct": false, "least_direct_gap_eV": 3.66, "density_g_per_cm3": 8.14, "volume_Å3_per_atom": 16.93, "magnetic_order": "none", "formation_energy_with_spin_orbit_eV_per_atom": -2.373, "band_gap_with_spin_orbit_eV": 3.01, "least_direct_gap_with_spin_orbit_eV": 3.1, "dimensions_of_bonding": 3, "is_polar": true, "nearest_neighbours_Å": {"Bi–O": 2.19, "Y–O": 2.26, "Ac–O": 2.44}, "neighbours": {"Y": "6 O (3 at 2.26 and 3 at 2.35 Å) [YO₆ octahedron, angles 73 to 109°]", "Bi1": "6 O (3 at 2.19 and 3 at 2.67 Å) [BiO₃ trigonal pyramid]", "Bi2": "6 O (3 at 2.24 and 3 at 2.58 Å)", "Ac": "6 O (3 at 2.44 and 3 at 2.60 Å)", "O1": "2 Bi at 2.24 and 2.67 Å, 1 Y at 2.26 Å and 1 Ac at 2.60 Å", "O2": "2 Bi at 2.19 and 2.58 Å, 1 Y at 2.35 Å and 1 Ac at 2.44 Å"}, "shortest_distances_of_other_pairs_Å": {"Y–Bi": 3.2, "Bi–Ac": 3.37}, "lowest_mixture_of_other_formulas": [{"formula": "Ac3Bi5O12", "space_group": "I-43m", "share_of_atoms": 0.667, "formation_energy_eV_per_atom": -2.236, "structure_is_by_analogy": true}, {"formula": "Y2O3", "space_group": "Ia-3", "share_of_atoms": 0.2, "formation_energy_eV_per_atom": -3.871, "structure_is_from": "the Materials Project"}, {"formula": "Y3Bi5O12", "space_group": "I-43m", "share_of_atoms": 0.133, "formation_energy_eV_per_atom": -2.28, "structure_is_by_analogy": true}], "energy_above_that_mixture_meV_per_atom": 109}, "structure": {"cell": {"a": 6.263, "c": 14.949}, "sites": [["Y", "3a", 0, 0, 0], ["Bi", "3a", 0, 0, 0.214], ["Bi", "3a", 0, 0, 0.7111], ["Ac", "3a", 0, 0, 0.4855], ["O", "9b", 0.0392, 0.2933, 0.6159], ["O", "9b", 0.0778, 0.6688, 0.7811]], "relaxed_in": "r²SCAN", "before_relaxation": {"source": "a calculated one from the Alexandria database", "space_group": "R3", "cell": {"a": 6.212, "c": 15.439}, "sites": [["Y", "3a", 0, 0, 0], ["Bi", "3a", 0, 0, 0.2131], ["Bi", "3a", 0, 0, 0.7106], ["Ac", "3a", 0, 0, 0.4889], ["O", "9b", 0.0262, 0.2988, 0.6118], ["O", "9b", 0.0727, 0.6777, 0.7765]]}}, "notes_on_the_results": {"notes": ["Through its 6 O, Y shares a face with 1 Bi, edges with 3 Bi, and corners with 3 Bi and 6 Ac. Through its 6 O, Bi1 shares a face with 1 Y, edges with 3 Ac, and corners with 3 Y and 6 Bi (Bi–O–Bi 125 to 136°). Through its 6 O, Bi2 shares a face with 1 Ac, edges with 3 Y, and corners with 6 Bi (Bi–O–Bi 125 to 136°) and 3 Ac. Through its 6 O, Ac shares a face with 1 Bi, edges with 3 Bi, and corners with 6 Y and 3 Bi.", "The formation energy is relative to hcp Y (ferromagnetic in r²SCAN, unlike the real metal; the moments lower that metal by about 40 meV per Y atom), rhombohedral Bi, fcc Ac and O₂ molecules.", "No moments survive from a start with parallel spins.", "The band gap is indirect, from a point near k = (0.35, 0.34, 0.24) to the zone-boundary point k = (0, 0.5, 1). The least direct gap lies at a point near k = (0.14, 0.38, 0.9). Here k is in the reciprocal axes of the conventional cell.", "Without spin–orbit coupling, a wide gap in r²SCAN of an oxide of Bi is typically within about 10% of the measured edge of absorption."]}, "run_times": {"relaxation_and_ground_state": ["The learned potential PET-MAD, first guess at the structure, which DFT may not use (10 atoms): 19 s on 4 vCPUs (AMD EPYC).", "r²SCAN single point, 3 runs (10 atoms): from 11 s (50 k-points) to 38 s (4×4×4 k-mesh, spin-polarised) on 4 vCPUs (Intel Xeon), summing to 78 s.", "r²SCAN relaxation (10 atoms, 4×4×4 k-mesh, 9 steps): 88 s on 4 vCPUs (Intel Xeon).", "r²SCAN single point with band energies, 3 runs (10 atoms, 4×4×4 k-mesh): from 17 s (bands at 15 k-points) to 39 s (bands at 81 k-points) on 4 vCPUs (Intel Xeon), summing to 88 s.", "r²SCAN+SOC single point with band energies, 2 runs (10 atoms, 50 k-points): 29 s (bands at 11 k-points) and 4.0 min (with a search for the band edges over many further k-points) on 16 vCPUs (Intel Xeon).", "Together these used 90 vCPU-minutes."]}}